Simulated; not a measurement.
{"formula": "Ta2Nb3Ru2", "space_group": "C2/m", "property": "Bader charges", "method": {"name": "r²SCAN, with Bader's analysis of the density", "program": "our DFT code", "known_error": "In our tests on over 100 crystals, our DFT code's and VASP's mean charges of an element differed by 0.01 e in the median, and by about 0.3 e at most, in perchlorates, where our DFT code's match a calculation with all the electrons."}, "notes": ["Sites are numbered by element in the order of the structure's list, and are given only where an element's atoms differ by 0.05 e or more.", "A Bader charge is not an oxidation state: in a salt it's usually smaller, and in an alloy it also counts how the atoms share the space.", "Our own script averages the atoms' charges, and gives any maximum of the density on a bond between two like atoms of a non-metal or metalloid to those atoms.", "Electrons between the atoms, as in an electride, count as an atom's unless the density has a maximum there.", "The values leave out spin–orbit coupling."], "values": {"mean_charges_e": {"Ta": 0.61, "Nb": 0.46, "Ru": -1.29}, "charges_of_unlike_sites_e": {"Nb1": 0.58, "Nb2": 0.4}, "mean_basin_volumes_Å3": {"Ta": 15.6, "Nb": 15.5, "Ru": 19.3}}, "structure": {"cell": {"a": 10.247, "b": 3.189, "c": 7.211, "beta": 98.84}, "sites": [["Ta", "4i", 0.1375, 0, 0.4296], ["Nb", "2a", 0, 0, 0], ["Nb", "4i", 0.2846, 0, 0.8557], ["Ru", "4i", 0.4289, 0, 0.2905]], "relaxed_in": "r²SCAN", "starting_structure": "a calculated one from the Alexandria database"}, "ground_state": {"method": "r²SCAN", "program": "our DFT code", "energy_above_hull_meV_per_atom": 25, "magnetic_order": "none"}, "run_times": {"this_property": ["Our DFT code, r²SCAN single point with Bader charges (7 atoms, 800 k-points): 15 s on 16 vCPUs (AMD EPYC)."]}}